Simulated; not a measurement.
{"what": "The least recoil energy that knocks O off a surface, as in sputtering and in the ion step of plasma atomic layer etching", "surface": "bare monoclinic ZrO₂(-111)", "kick": "It's given to the O atom, along the outward normal.", "series": "Other records change the material, its ending, the modifier, its coverage, the kicked atoms or the angle.", "method": "Born–Oppenheimer molecular dynamics in plane-wave PAW DFT, with r²SCAN in VASP, a cutoff of 400 eV and no dipole correction. It has Γ alone, Gaussian smearing of 0.08 eV, whose free energy it follows, and the PAW files O and Zr_sv.", "search": "The kicked atoms are given one common velocity, and the rest start still, at 0 K. Velocity Verlet moves them on VASP's forces, with no thermostat and a time step that keeps each move under about 0.1 Å. As bonds stretch, the electrons are solved again from spin-polarised starts, and a lower state is taken. A trial near the threshold then goes back to about where that state became the lower. The energy that it still gains is added to the outward motion of the kicked atoms and their ligands. A trial ends once the leading atom has turned back, or has come clear, with whatever it carries, by 2.5 Å more than the covalent radii's sum and at least 4 Å, or by 0.8 Å less once it's over the whole slab and pulled by under 0.2 eV/Å. One that does neither in 1.6 ps or 700 steps, or that nears the slab's next image, counts as not leaving. One that is clear counts as leaving if it has energy to spare. That is its kinetic energy along the normal, less the binding that remains and the numerical drift of the total energy, of which a hot molecule, or one with atoms that weren't kicked, is charged only its rise's share. The binding comes from the slab and the fragment calculated apart, each neutral and as it stands. Kicks are tried until one that takes it off and one that doesn't lie within 6%. That assumes that a stronger kick never does less, which can fail where the atom runs into others or can take them with it. Where that seemed likely, a weaker kick was tried too.", "limits": "This is one site and one direction, and counts only the first flight. What leaves is taken to be neutral, and the electrons stay in their lowest state that was found. Their total spin is free to change, which a real flight may be too quick for, and would then cost more. There are no vibrations, which would spread the threshold, and no spin–orbit coupling, which would lower it for a heavy open-shell atom. It isn't the ion energy at which sputtering begins, since an ion passes on only part of its energy, and that has to be turned outwards.", "check_against_measurements": "Three thresholds in r²SCAN were checked against electron-beam damage. A threshold's largest part is the energy to free an atom, which was checked by 24 elements' cohesive energies, without zero-point or spin–orbit terms. In r²SCAN those are a mean of 0.36 eV (6%) off, and the differences between elements 0.51 eV (25%), of which 94% have the right sign. The three thresholds meet the marks that were set beforehand, and those differences miss theirs, of 20%. Neither check has a surface of this sort, so it's unchecked.", "slab": "Zr₃₆O₇₂, over 133 Å². The slab was cut from the bulk crystal, with 3 trilayers, of which the lowest is held. Its back is bare and relaxed. Its lattice is r²SCAN+rVV10's, from our DFT code. Its free atoms were relaxed in r²SCAN in VASP, to a largest force of 0.04 eV/Å.", "threshold_in_r²SCAN": {"eV": 10.2, "between_eV": [9.981, 10.53], "found": "where the spare energy vanishes, by interpolation", "the_O_leaves_just_above_it_as": "O", "ratio_to_the_frozen_removal_energy": 1.08}, "the_kicked_atoms": {"about": "In r²SCAN, before the kick. Bonds are judged by distance, up to 1.25 times the covalent radii's sum, but none is counted between a compound's cations, and only one for an H on a non-metal. Bader's charges scatter by about 0.1 e between like atoms.", "kicked_mass_Da": 16.0, "depth_of_the_O_under_the_highest_atom_Å": 0.45, "bonds_to_the_rest_Å": {"O–Zr": [2.08, 2.12, 2.27]}, "Bader_charges_e": {"the_kicked_O": -1.32, "mean_of_the_atoms_that_hold_it": {"Zr": 2.63}}, "the_slab's_gap_on_these_k_points_eV": 4.16}, "frozen_removal_energy": {"about": "The energy to take the kicked atoms far away with every atom frozen, theirs and the slab's, as single points on the r²SCAN structure. The slab and the free atoms are each neutral, and each the lowest that a few starting spins led to. The other methods start from r²SCAN's electronic states, and only rVV10 has long-range dispersion. Nothing relaxes, so it's more than a desorption energy.", "eV": {"r²SCAN": 9.39, "r²SCAN+rVV10": 9.47, "PBEsol": 9.72, "RPBE": 8.76, "HSE06": 9.09}, "the_methods": "agree that it costs energy", "spread_eV": 0.96, "spread_%_of_r²SCAN's": 10.2, "moments_in_r²SCAN_μB": {"free O": 2, "the slab that is left": 0.0}}, "trials_in_r²SCAN": [{"kick_eV": 9.981, "outcome": "O comes clear, but would fall back", "after_fs": 95, "steps_calculated": 50, "highest_rise_Å": 4.16, "kinetic_energy_along_the_normal_eV": 0.31, "binding_that_remains_eV": 0.47, "spare_eV": -0.23, "gained_by_changes_of_spin_state_eV": 0.06, "drift_of_the_total_energy_%_of_the_kick": 0.7}, {"kick_eV": 10.53, "outcome": "O leaves", "after_fs": 76, "steps_calculated": 49, "highest_rise_Å": 4.22, "kinetic_energy_along_the_normal_eV": 0.92, "binding_that_remains_eV": 0.46, "spare_eV": 0.38, "gained_by_changes_of_spin_state_eV": 0.04, "drift_of_the_total_energy_%_of_the_kick": 0.7}, {"kick_eV": 13.45, "outcome": "O leaves", "after_fs": 47, "steps_calculated": 48, "highest_rise_Å": 4.11, "kinetic_energy_along_the_normal_eV": 4.03, "binding_that_remains_eV": 0.45, "spare_eV": 3.51, "gained_by_changes_of_spin_state_eV": 0.03, "drift_of_the_total_energy_%_of_the_kick": 0.5}], "the_slowest_flight_that_left": {"about": "In r²SCAN, after the kick of 10.53 eV. The rise, the kinetic energy and the pull are along the normal, for the centre of mass of the kicked atoms with any ligands that hung on them, less any that have broken away. Their moment is that within the PAW spheres, which hold only part of it.", "columns": ["fs", "rise_Å", "kinetic_energy_eV", "the_cell's_potential_energy_eV", "pull_back_eV_per_Å", "moment_μB"], "rows": [[4.86, 0.54, 9.39, 1.15, 3.94, 0.0], [10.25, 1.07, 6.78, 3.72, 5.44, 0.0], [15.64, 1.51, 4.45, 5.89, 4.92, 0.0], [23.83, 2.04, 2.81, 7.43, 1.71, 0.98], [33.71, 2.57, 2.02, 8.24, 1.26, 1.08], [43.21, 3.0, 1.54, 8.7, 0.91, 1.17], [56.19, 3.53, 1.18, 9.04, 0.51, 1.25], [70.68, 4.04, 0.97, 9.19, 0.3, 1.28]], "hardest_pull_eV_per_Å": 5.44, "at_a_rise_of_Å": 1.07, "as_O_comes_clear": {"angle_from_the_normal_deg": 16, "kinetic_energy_of_its_sideways_motion_eV": 0.07, "kinetic_energy_of_the_slab_eV": 0.35, "largest_move_of_an_atom_of_the_slab_Å": 0.28}}, "least_energy_of_a_particle_that_could_give_the_kick": {"about": "By the kinematics of one elastic head-on collision, from the r²SCAN threshold. They hold only for one direct hit from behind the atom, as by an electron that has crossed a thin foil, and aren't thresholds for a plasma's ions.", "an_ion_eV": {"He": 15.9, "Ne": 10.3, "Ar": 12.5, "Kr": 18.9, "Xe": 26.3}, "an_electron_keV": 69.6}, "tests_of_the_method": {"The frozen removal energy in r²SCAN on a shifted 2×2 mesh": {"eV": 9.41, "difference_eV": 0.02, "difference_%": 0.2}}, "structure": {"about": "In Å, with atoms counted from 0.", "cell": [[11.97, 0.0, 0.0], [-4.981, 11.115, 0.0], [0.0, 0.0, 22.8]], "symbols": ["O", "O", "O", "O", "O", "O", "O", "O", "O", "Zr", "Zr", "Zr", "O", "O", "O", "Zr", "Zr", "Zr", "Zr", "Zr", "Zr", "O", "O", "O", "Zr", "Zr", "Zr", "O", "O", "O", "O", "O", "O", "O", "O", "O", "O", "O", "O", "O", "O", "O", "O", "O", "O", "Zr", "Zr", "Zr", "O", "O", "O", "Zr", "Zr", "Zr", "Zr", "Zr", "Zr", "O", "O", "O", "Zr", "Zr", "Zr", "O", "O", "O", "O", "O", "O", "O", "O", "O", "O", "O", "O", "O", "O", "O", "O", "O", "O", "Zr", "Zr", "Zr", "O", "O", "O", "Zr", "Zr", "Zr", "Zr", "Zr", "Zr", "O", "O", "O", "Zr", "Zr", "Zr", "O", "O", "O", "O", "O", "O", "O", "O", "O"], "positions": [[-3.298, 10.642, 2.0], [2.352, 6.937, 2.0], [8.003, 3.232, 2.0], [5.032, 4.147, 2.446], [10.682, 0.442, 2.446], [-0.619, 7.852, 2.446], [4.436, 0.532, 2.537], [5.106, 7.942, 2.537], [-1.214, 4.237, 2.537], [-1.773, 9.757, 2.899], [3.877, 6.052, 2.899], [9.528, 2.347, 2.899], [2.582, 4.364, 2.926], [8.232, 0.659, 2.926], [-3.069, 8.069, 2.926], [3.832, 2.599, 3.155], [4.501, 10.009, 3.155], [-1.819, 6.304, 3.155], [0.657, 3.833, 3.431], [6.307, 0.128, 3.431], [6.976, 7.538, 3.431], [1.8, 2.027, 3.142], [2.47, 9.437, 3.142], [8.12, 5.732, 3.142], [0.589, 0.353, 3.428], [1.258, 7.762, 3.428], [6.909, 4.058, 3.428], [5.876, 2.143, 3.948], [6.546, 9.553, 3.948], [0.226, 5.848, 3.948], [0.108, 9.667, 4.149], [5.758, 5.962, 4.149], [-0.562, 2.257, 4.149], [-2.708, 10.508, 4.498], [2.943, 6.803, 4.498], [8.593, 3.098, 4.498], [3.775, 2.959, 5.147], [4.445, 10.37, 5.147], [-1.875, 6.665, 5.147], [1.046, 3.921, 5.519], [6.696, 0.216, 5.519], [7.365, 7.626, 5.519], [0.245, 0.305, 5.739], [0.914, 7.715, 5.738], [6.565, 4.01, 5.739], [5.542, 2.072, 6.056], [6.211, 9.482, 6.056], [-0.109, 5.777, 6.056], [4.25, 0.471, 6.196], [4.919, 7.881, 6.196], [-1.4, 4.176, 6.195], [0.392, 9.703, 6.3], [6.042, 5.998, 6.3], [-0.278, 2.293, 6.3], [-2.683, 11.019, 6.526], [2.968, 7.314, 6.526], [8.618, 3.609, 6.526], [-1.561, 9.134, 6.622], [4.09, 5.429, 6.622], [9.74, 1.724, 6.622], [2.799, 3.829, 6.773], [8.449, 0.124, 6.773], [-2.851, 7.534, 6.773], [1.774, 1.891, 7.09], [2.443, 9.301, 7.09], [8.094, 5.596, 7.09], [1.645, 5.686, 7.312], [7.296, 1.981, 7.312], [-4.005, 9.391, 7.312], [4.569, 2.941, 7.686], [5.238, 10.35, 7.686], [-1.082, 6.645, 7.686], [0.411, 10.213, 8.331], [6.062, 6.508, 8.331], [-0.258, 2.804, 8.331], [-2.399, 11.054, 8.678], [3.251, 7.348, 8.678], [8.902, 3.643, 8.678], [2.466, 3.757, 8.879], [8.116, 0.052, 8.879], [-3.184, 7.462, 8.879], [1.431, 1.842, 9.405], [2.101, 9.252, 9.405], [7.751, 5.547, 9.405], [0.22, 0.168, 9.693], [0.89, 7.577, 9.692], [6.54, 3.873, 9.693], [2.035, 5.772, 9.399], [7.685, 2.067, 9.399], [-3.615, 9.477, 9.399], [4.51, 3.298, 9.677], [5.18, 10.708, 9.677], [-1.14, 7.003, 9.677], [5.76, 1.538, 9.92], [6.43, 8.948, 9.92], [0.11, 5.243, 9.921], [-0.519, 10.962, 9.937], [5.131, 7.257, 9.936], [-1.189, 3.552, 9.937], [-1.751, 9.074, 10.303], [3.9, 5.368, 10.303], [9.55, 1.664, 10.303], [3.308, 1.752, 10.39], [3.977, 9.162, 10.39], [-2.342, 5.457, 10.39], [0.337, 2.665, 10.835], [1.007, 10.075, 10.835], [6.656, 6.37, 10.835]], "held_atoms": [0, 1, 2, 3, 4, 5, 6, 7, 8, 9, 10, 11, 12, 13, 14, 15, 16, 17, 18, 19, 20, 21, 22, 23, 24, 25, 26, 27, 28, 29, 30, 31, 32, 33, 34, 35], "kicked_atoms": [102], "direction_of_the_kick": [0, 0, 1], "moves_of_over_0.2_Å_by_the_end_of_the_trial_at_10.53_eV": {"O 75": [-0.02, 0.12, 0.26], "Zr 96": [0.05, -0.1, 0.17], "O 102": [0.49, -0.04, 4.22]}}, "run_times": ["r²SCAN relaxation in VASP (108 atoms): 851 s on 32 vCPUs (AMD EPYC).", "single point in VASP (r²SCAN), 7 runs (107 to 108 atoms): 252 to 1,580 s each on 32 vCPUs (AMD EPYC, Intel Xeon).", "single points of a free atom or molecule in VASP, in several spin states (r²SCAN) (1 atoms): 37 s on 16 vCPUs (AMD EPYC).", "a leg of a r²SCAN trajectory in VASP, 6 runs (108 atoms): 2,526 to 4,986 s each on 32 vCPUs (AMD EPYC, Intel Xeon).", "single points in VASP (r²SCAN, r²SCAN+rVV10, PBEsol, RPBE), 2 runs (107 to 108 atoms): 280 to 329 s each on 32 vCPUs (AMD EPYC, Intel Xeon).", "single points of a free atom or molecule in VASP, in several spin states (r²SCAN, r²SCAN+rVV10, PBEsol, RPBE) (1 atoms): 45 s on 16 vCPUs (AMD EPYC).", "r²SCAN single point in VASP, with Bader's charges by critic2 (108 atoms): 126 s on 32 vCPUs (AMD EPYC).", "single points in VASP (r²SCAN, HSE06), 2 runs (107 to 108 atoms): 943 to 1,004 s each on 32 vCPUs (AMD EPYC, Intel Xeon).", "single points of a free atom or molecule in VASP, in several spin states (r²SCAN, HSE06) (1 atoms): 55 s on 16 vCPUs (AMD EPYC)."]}